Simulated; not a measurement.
{"what": "One He atom of 15 eV hits bare W(100), along the normal, as an ion from a plasma would", "aimed_at": "point 15 of an evenly scattered sequence", "series": "Other records change one of the energy, the projectile, the angle, the aim and the surface.", "method": "Born–Oppenheimer dynamics on r²SCAN forces from plane-wave PAW DFT in VASP, at a cutoff of 400 eV, with the PAW files W_sv_GW and He_GW, one k-point off Γ, Gaussian smearing of 0.2 eV and no dipole correction. Our script moved the atoms by velocity Verlet, with a varying time step. The slab was relaxed in r²SCAN, to forces of 0.04 eV/Å, and starts at rest, with no thermal or zero-point motion. The He arrives as a neutral atom with 15 eV far from the surface, and stands for an ion that has been neutralised on its way in. The atoms at the slab's back are on weak springs, with friction and a mass of at least 16 daltons, so that they take up the shock as a deep solid would. Atoms over 3.6 Å to the side of the first contact have a weaker friction, which takes up what would have spread sideways, unless the projectile has touched them or they're off their sites. Spin-polarised states are tried as atoms come loose, but only for H and for those with two or more unpaired electrons when free, and not always for fast ones, which can be taken out from 1 Å beyond a bond's length. If a trial's state is lower, and the atom or group that gains the moment is loose, that gets the difference back as motion, having been pulled back by too high a state. Otherwise the difference is lost. Whatever comes clear of the slab is taken out of the cell, and its energy is corrected for the rest of its way by calculating it and the slab apart. The run ends 60 fs after the last atom had 1 eV or was on its way out, or at a limit of time or steps. It goes on for up to 510 fs after the hardest collision while a halogen, or a projectile heavier than He, is driven in and most of the energy is potential, since it may then rebound. If a bond has changed, an atom other than H is over 2 Å from its place, or the slab has gained or lost an atom, it's then relaxed with its back held, which is a sudden quench.", "surface": "The slab was cut from the bulk crystal, with 7 atomic layers. The lowest 2 are held at the bulk's places. The cell is narrower than the usual one, in which the electrons converged too slowly. That should matter little, since He of this energy hardly moves W. For this impact it was thickened by 1.6 Å of its crystal. The cell is W₆₄, over 80 Å², and 11.1 Å thick. Here only 8 atoms count as its back, and the rest are free. In r²SCAN its top layer relaxed into the c(2×2) zigzag, with its atoms 0.28 Å to either side of their ideal places.", "known_errors": "This is one trajectory, and no yield or mean. The first collision changes smoothly with the aim and the energy, but what leaves and what damage stays can change wholly with a shift of a few tenths of an Å, as a real surface's vibrations would bring. The surface is undamaged, where one under a plasma is soon disordered. The electrons stay in their ground state, so an ion's neutralisation energy and any heating of the electrons are left out. Along the part of its path that lies no more than 1 Å outside the slab, Lindhard and Scharff's formula puts the projectile's loss to them at 1.7 eV (11% of its energy), which is only a rough guide for so slow an atom. The usual cells' sizes and frictions were tested with the learned potential NEP89 and a ZBL repulsion, on 780 impacts of Ar at 25 to 75 eV on 13 surfaces, against cells of about 800 to 1,500 atoms, which for the amorphous ones were wider but no deeper. The projectile's fate was the same in 97%, and the energy that it kept differed by a mean 0.4% of the impact's. Where either cell lost an atom off its top, both lost as many in about 70%. The counts of broken bonds differed by 28% of their mean. In r²SCAN this method passed our check against measured scattering and trapping of noble gases on Pt and W, which doesn't test damage or sputtering. For Xe of 4 to 14 eV on Pt(111), the 89 of 96 trajectories that left at the measured angles lost a mean 47% of their energy, against 53% measured at 800 K (Rettner, Barker and Bethune, Phys. Rev. Lett. 67, 2183 (1991), read off a later replot). Their mean error was 11% of the loss, and 34% of its larger changes, of which 94% had the right sign. That met the mark that we had set beforehand. Of He atoms of 8, 15 and 25 eV on W(100), in a narrower cell of 64 atoms with the c(2×2) reconstruction, 0 of 32, 4 of 32, 9 of 32 weren't reflected, which a thin slab and a short run overstate, against 1%, 6%, 20% measured (van Gorkum and Kornelsen, Radiat. Eff. 52, 25 (1980)). That met the mark that we had set beforehand.", "depths": "Depths count down from the host's top, which is the highest atom of its own elements in the slab at rest, outside any loose molecule, and are negative above that. Bonds are judged by distance.", "first_atoms_near_the_line_of_flight_in_r²SCAN": [{"atom": "W", "depth_Å": 0.0, "off_the_line_by_Å": 0.93, "bonded_to": "9 W", "its_shortest_bond_Å": 2.49, "Bader_charge_e": -0.11}, {"atom": "W", "depth_Å": 1.5, "off_the_line_by_Å": 1.44, "bonded_to": "13 W", "its_shortest_bond_Å": 2.49, "Bader_charge_e": 0.07}, {"atom": "W", "depth_Å": 3.1, "off_the_line_by_Å": 0.83, "bonded_to": "14 W", "its_shortest_bond_Å": 2.71, "Bader_charge_e": 0.02}, {"atom": "W", "depth_Å": 4.66, "off_the_line_by_Å": 1.45, "bonded_to": "14 W", "its_shortest_bond_Å": 2.72, "Bader_charge_e": 0.03}], "outcome_in_r²SCAN": "The He is reflected, and keeps 13.00 eV (86.7% of its energy). Nothing else leaves within 126 fs. No bond is left broken or new.", "the_trajectory_in_r²SCAN": {"fs": 126, "steps": 123, "the_projectile's_greatest_depth_Å": 0.45, "its_closest_approaches_Å": {"W": 1.21}, "what_came_clear": [{"what": "He", "through": "the top", "clear_after_fs": 62, "kinetic_energy_far_away_eV": 13.0, "degrees_from_the_normal": 40, "turned_by_degrees": 140, "cost_of_the_rest_of_its_way_when_taken_out_eV": -0.02}], "greatest_kinetic_energy_of_one_of_the_slab's_atoms_eV": {"W": {"in_the_trajectory": 0.53, "from_a_head-on_collision_of_two_free_atoms": 1.25}}, "where_the_energy_is_at_the_end_eV": {"the_motion_of_all_that_left": 13.0, "the_motion_of_all_that_stayed": 0.8, "potential_energy": 1.01, "taken_up_by_friction": 0.15, "lost_by_the_total's_error": 0.04}, "some_steps": {"columns": ["fs", "the projectile's depth, Å", "its kinetic energy, eV", "its nearest atom, Å", "the slab's kinetic energy, eV", "the potential energy, eV"], "rows": [[0.5, -3.37, 14.97, "W 3.50", 0.0, 0.03], [2.9, -2.72, 14.9, "W 2.88", 0.0, 0.1], [5.3, -2.07, 14.72, "W 2.27", 0.0, 0.28], [7.8, -1.42, 13.91, "W 1.70", 0.0, 1.08], [10.5, -0.79, 8.22, "W 1.27", 0.04, 6.79], [13.6, -0.38, 11.04, "W 1.53", 0.31, 3.62], [16.4, -0.15, 10.98, "W 1.74", 0.36, 3.66], [19.4, 0.03, 7.91, "W 1.36", 0.41, 6.7], [32.8, 0.45, 7.18, "W 1.43", 0.94, 6.86], [40.3, -0.02, 3.16, "W 1.21", 1.23, 10.68], [49.6, -1.32, 11.91, "W 1.74", 1.42, 1.67], [60.2, -3.29, 12.95, "W 3.45", 1.03, 0.98], [101.9, null, null, null, 0.64, 1.23]]}}, "the_hardest_collision": {"about": "The step with the greatest force on the projectile, before anything had left. Its potential energy counts from the slab at rest and the projectile far away, and is a single point in each method on r²SCAN's structures. ", "fs": 40.3, "depth_Å": -0.02, "nearest_atom": "W", "distance_Å": 1.21, "r²SCAN_force_eV_per_Å": 36.7, "the_projectile's_kinetic_energy_eV": 3.16, "potential_energy_eV": {"r²SCAN": 10.68, "r²SCAN+rVV10": 10.63, "PBEsol": 10.18, "RPBE": 11.16}, "the_methods'_spread": "0.98 eV, which is 7% of the impact's energy"}, "starting_structure": {"about": "36 atoms at and beneath the first contact, relaxed in r²SCAN. All places are in Cartesian Å, with x and y from the aim, and z from the host's top. The line of flight crosses x = y = 0 at z = 2.00.", "cell": [[0.0, 8.942, 0.0], [-8.942, -4.471, 0.0], [0.0, 0.0, 25.1]], "atoms": ["W -0.79 -0.50 0.00", "W 1.42 -2.18 0.00", "W 1.42 2.30 0.00", "W 3.68 -0.50 0.00", "W -3.05 -2.17 0.00", "W -3.05 2.30 0.00", "W -0.79 3.97 0.00", "W -5.26 -0.49 0.00", "W 1.43 -0.18 -1.50", "W -0.80 1.98 -1.50", "W -0.80 -2.49 -1.50", "W -3.04 -0.18 -1.50", "W 3.67 1.98 -1.50", "W 3.67 -2.49 -1.50", "W 1.43 4.29 -1.50", "W -3.04 4.29 -1.50", "W -0.80 -0.23 -3.10", "W 1.44 2.04 -3.10", "W 1.44 -2.44 -3.10", "W -3.04 2.04 -3.10", "W 3.67 -0.23 -3.10", "W -3.04 -2.43 -3.10", "W -0.80 4.24 -3.10", "W -5.27 -0.23 -3.10", "W 1.44 -0.21 -4.66", "W -0.79 2.02 -4.66", "W -0.79 -2.45 -4.66", "W -3.03 -0.21 -4.66", "W 3.68 2.02 -4.66", "W 3.68 -2.45 -4.66", "W 1.44 4.26 -4.66", "W -3.03 4.26 -4.66", "W -0.79 -0.21 -6.27", "W 1.44 2.03 -6.27", "W 1.44 -2.44 -6.27", "W -3.03 2.03 -6.27"]}, "run_times": ["r²SCAN relaxation in VASP, 3 runs (64 atoms): 2,251 to 3,655 s each on 32 vCPUs (AMD EPYC).", "single points of a free atom or molecule in VASP, in several spin states (r²SCAN) (1 atoms): 33 s on 16 vCPUs (AMD EPYC).", "a leg of a r²SCAN trajectory in VASP (65 atoms): 9,238 s on 32 vCPUs (AMD EPYC).", "single points in VASP (r²SCAN, r²SCAN+rVV10, PBEsol, RPBE), 2 runs (64 to 65 atoms): 1,111 to 1,292 s each on 32 vCPUs (Intel Xeon).", "single points of a free atom or molecule in VASP, in several spin states (r²SCAN, r²SCAN+rVV10, PBEsol, RPBE) (1 atoms): 79 s on 16 vCPUs (AMD EPYC).", "r²SCAN single point in VASP, with Bader's charges by critic2 (64 atoms): 726 s on 32 vCPUs (Intel Xeon)."]}